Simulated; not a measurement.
{"formula": "Hf7ZrO16", "space_group": "P-1", "property": "quasiparticle band gap", "method": {"name": "G₀W₀ from r²SCAN, without phonons or spin–orbit coupling, but for the values that name the coupling", "program": "dft", "known_error": "In our tests on 47 oxides of early transition metals, G₀W₀ from r²SCAN was nearly always too wide: by 0.3 eV on average against ten band gaps, and by 1.2 against 37 edges of absorption. With Ti, V or Cr that is probably partly because our basis is incomplete."}, "notes": ["Whether the gap is direct is left open, since the calculated cell is nearly 4 copies of a smaller one, whose bands it folds together.", "For the gap with spin–orbit coupling, each band edge is moved as the coupling moves it in r²SCAN.", "Excitons absorb light below this gap: by some tens of meV in a covalent semiconductor, by up to several tenths of an eV in an oxide, and by 1 to 4 eV where molecular ions or separate groups, such as NO₂⁻ or VO₄³⁻, hold them.", "The DFT code gives the quasiparticle levels, and our own scripts extrapolate them in plane waves and k-points and interpolate them onto a denser mesh of k-points."], "values": {"band_gap_eV": 6.05, "gap_type": null, "least_direct_gap_eV": null, "numerical_error_eV": 0.08, "quasiparticle_weight_at_valence_top": 0.78, "quasiparticle_weight_at_conduction_bottom": 0.83, "gap_between_the_same_states_in_r²SCAN_eV": 4.5, "gap_between_the_same_states_with_bare_exchange_eV": 14.7, "band_gap_with_spin_orbit_eV": 6.04}, "structure": {"cell": {"a": 8.501, "b": 8.502, "c": 9.49, "alpha": 110.88, "beta": 108.04, "gamma": 104.81}, "sites": [["Hf", "2i", 0.1248, 0.1172, 0.284], ["Hf", "2i", 0.1249, 0.6171, 0.784], ["Hf", "2i", 0.1667, 0.4087, 0.0337], ["Hf", "2i", 0.166, 0.9085, 0.5341], ["Hf", "2i", 0.3331, 0.091, 0.9659], ["Hf", "2i", 0.3327, 0.59, 0.4655], ["Hf", "2i", 0.375, 0.3833, 0.7161], ["Zr", "2i", 0.3758, 0.8832, 0.2169], ["O", "2i", 0.0886, 0.1317, 0.887], ["O", "2i", 0.0887, 0.6315, 0.387], ["O", "2i", 0.1094, 0.6458, 0.0139], ["O", "2i", 0.1103, 0.1475, 0.5154], ["O", "2i", 0.1317, 0.345, 0.2349], ["O", "2i", 0.1318, 0.8452, 0.7348], ["O", "2i", 0.2442, 0.9525, 0.3635], ["O", "2i", 0.2447, 0.4518, 0.8629], ["O", "2i", 0.2551, 0.0494, 0.1371], ["O", "2i", 0.2552, 0.5479, 0.637], ["O", "2i", 0.3667, 0.1546, 0.7648], ["O", "2i", 0.3678, 0.6529, 0.2649], ["O", "2i", 0.3896, 0.3528, 0.4847], ["O", "2i", 0.3895, 0.8528, 0.9837], ["O", "2i", 0.4098, 0.8668, 0.612], ["O", "2i", 0.4113, 0.368, 0.1122]], "relaxed_in": "r²SCAN", "starting_structure": "an ordered model of a disordered alloy, made by putting other elements into a structure from the Materials Project or the Crystallography Open Database and relaxing it with the learned potential PET-OMat"}, "ground_state": {"method": "r²SCAN", "program": "dft", "energy_above_hull_meV_per_atom": 0, "band_gap_eV": 4.5, "band_gap_with_spin_orbit_eV": 4.49, "magnetic_order": "none"}, "notes_on_the_results": {"notes": ["On 12 k-points, with the screening and the empty bands cut off at 100 eV, G₀W₀'s gap is an unconverged 5.70 eV. Extrapolating the mesh, from 2 and 12 points, changes that by 0.00 eV. Extrapolating the basis, by runs with harder PAW files and cutoffs of up to 260 eV on a coarser mesh, and by a remainder that is fitted to higher cutoffs in small cells, changes it by +0.35 eV. An edge lies between the mesh's points, where the correction is interpolated. The numerical error is about ±0.08 eV, mostly from the basis.", "Spin–orbit coupling changes r²SCAN's gap by under 0.02 eV."]}, "run_times": {"this_property": ["G₀W₀@r²SCAN quasiparticle energies with their ground state, 3 runs (48 atoms): from 69 s (1 k-point, 1,551 bands, 100 eV screening cutoff) to 2.2 min (2 k-points, 1,551 bands, 100 eV screening cutoff) on 4 vCPUs (AMD EPYC), summing to 5.3 min.", "G₀W₀@r²SCAN quasiparticle energies with their ground state, 2 runs (48 atoms): 3.5 min (1 k-point, 5,576 bands, 260 eV screening cutoff) and 5.5 min (12 k-points, 1,551 bands, 100 eV screening cutoff) on 60 vCPUs (AMD EPYC).", "G₀W₀@r²SCAN quasiparticle energies with their ground state (48 atoms, 1 k-point, 2,962 bands, 165 eV screening cutoff): 97 s on 16 vCPUs (AMD EPYC).", "r²SCAN single point with band energies (48 atoms, 3×3×3 k-mesh, bands at 4 k-points): 24 s on 16 vCPUs (AMD EPYC).", "r²SCAN single point with band energies (48 atoms, 3×3×3 k-mesh, bands at 1 k-point): 42 s on 4 vCPUs (Intel Xeon 6975P-C).", "r²SCAN+SOC single point with band energies (48 atoms, 3×3×3 k-mesh, with a search for the band edges over many further k-points): 1.8 min on 16 vCPUs (AMD EPYC).", "Together these used 10 vCPU-hours."]}}